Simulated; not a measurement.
{"formula": "CeAl2CmO6", "space_group": "Imm2", "property": "magnetic ground state among collinear orders", "method": {"name": "r²SCAN+U (U = 1 eV on Ce)", "program": "dft", "known_error": "On oxides and halides of Ce and uranium we have tested it on only two measured magnets, which are too few to give its error."}, "notes": ["The moments are spins alone, and a site's is that within a sphere whose radius is about 0.4 of its atom's shortest bond.", "The values with spin–orbit coupling rest on a further run, with no atom moved and the spins started along c. All the others leave it out. A small change in Ce's spin doesn't show that the coupling matters little.", "Nearly all the compounds of Cm from which the hull is built are copies of like elements' compounds, so a missing competing phase is likelier than usual.", "In our tests on UO₂, CeO₂ and CeF₃, the gap in r²SCAN+U was about 1 to 3 eV too narrow (against the measured gaps in Chen and Kaltsoyannis, J. Phys. Chem. C 126, 11426, 2022; Lukens et al., Chemical Science, 2023; and Itoh et al., Journal of Luminescence, 2009)."], "caution": "Some of these results are doubtful; see the notes after them.", "values": {"magnetic_order": "ferrimagnetic", "kind_of_order_is_decided_in_this_method": true, "net_moment_μB_per_formula_unit": 6.0, "magnetisation_T": 0.66, "site_moments_μB": {"Ce": -0.94, "Cm": 6.45}, "with_spin_orbit": {"sizes_of_spin_moments_μB": {"Ce": 0.93, "Cm": 6.28}, "net_spin_moment_μB_per_formula_unit": 5.84}, "without_it_on_the_same_k_points": {"sizes_of_spin_moments_μB": {"Ce": 0.94, "Cm": 6.45}, "net_spin_moment_μB_per_formula_unit": 6.0}, "list_of_orders": [{"order": "the ground state's order (spins opposed in none of the Cm–Cm pairs at 5.32 Å, none at 5.34 Å and all of the Ce–Cm pairs at 3.74 Å)", "energy_meV_per_magnetic_atom": -1.9}, {"order": "spins opposed in 4/5 of the Cm–Cm pairs at 5.32 Å, none at 5.34 Å and all of the Ce–Cm pairs at 3.74 Å", "energy_meV_per_magnetic_atom": -1.4}, {"order": "spins opposed in 2/5 of the Cm–Cm pairs at 5.32 Å, all at 5.34 Å and all of the Ce–Cm pairs at 3.74 Å", "energy_meV_per_magnetic_atom": -0.9}, {"order": "parallel spins", "energy_meV_per_magnetic_atom": 0}]}, "structure": {"cell": {"a": 5.317, "b": 7.512, "c": 5.343}, "sites": [["Ce", "2a", 0, 0, 0], ["Al", "4d", 0, 0.2501, 0.4987], ["Cm", "2b", 0, 0.5, 0.992], ["O", "2a", 0, 0, 0.5535], ["O", "2b", 0, 0.5, 0.4375], ["O", "8e", 0.2472, 0.2807, 0.7522]], "relaxed_in": "r²SCAN+U (U = 1 eV on Ce)", "starting_structure": "a guess, made by putting other elements into another crystal's structure, with its cell estimated from like compounds, by learned potentials and a fit to DFT's volumes"}, "ground_state": {"method": "r²SCAN+U", "program": "dft", "energy_above_hull_meV_per_atom": 2}, "notes_on_the_results": {"notes": ["By their coarse meshes of k-points, the list's energies can be several meV off.", "The crystal's relaxation began in space group Cm with 10 atoms in the primitive cell, and ended within 0.03 Å of the higher symmetry of space group Imm2.", "Spins are opposed in all of the Ce–Cm pairs at 3.75 Å and in all at 3.80 Å. The pairs of Cm spins that O bridges at over 140° are Cm–O–Cm at 5.32 Å (166 to 174°) and 5.34 Å (180°).", "This is the lowest state found from nine collinear starts. The list's distances and energies, per Ce or Cm atom, are from rougher runs with fewer k-points, on the structure relaxed from parallel spins. With the two compared states relaxed and with the full k-points, this state lies 1.9 meV per Ce or Cm atom below parallel spins. The list leaves out further states, from −0.9 up.", "The electrons with a U may settle in several states, and this is the lowest that a search found in this cell. The orbitals with a U have less symmetry than the starting structure, and the atoms were free to follow. An order of f orbitals can distort a crystal far more here than it really does. The moment on Ce is the spin alone, without the orbital moment, which opposes the spin and is usually larger."]}}